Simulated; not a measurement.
{"formula": "SrZrO3", "space_group": "Pnma", "property": "the band gap in LAK, TASK, mTASK or HLE17, semilocal stand-ins for a hybrid", "method": {"name": "a meta-GGA made for gaps, starting from the crystal as relaxed in r²SCAN", "program": "VASP 6.6.1", "settings": {"functional": "LAK"}, "run_in": "LAK", "in_general": "Each meta-GGA is self-consistent on the ground state's structure and magnetic order, without spin–orbit coupling. Against measured gaps, our mean signed errors for s–p semiconductors and for insulators over 4.5 eV were: TASK +0.1 and −0.5 eV, mTASK +0.4 and +0.5, LAK −0.2 and −2.4, HLE17 −0.3 and −1.7, and r²SCAN −0.6 and −2.5. All were low for oxides with empty d shells, and TASK averaged −0.7 in oxides and fluorides. VASP gives the levels, and our own scripts find the band edges. Any check in GPAW calls Libxc through a wrapper of our own for LAK and HLE17, and makes some of its PAW files afresh."}, "structure": {"cell": {"a": 5.839, "b": 8.209, "c": 5.794}, "sites": [["Sr", "4c", 0.0303, 0.25, 0.4933], ["Zr", "4a", 0, 0, 0], ["O", "4c", 0.4814, 0.25, 0.5744], ["O", "8d", 0.2147, 0.5393, 0.7145]], "relaxed_in": "r²SCAN", "starting_structure": "a measured one from the Crystallography Open Database"}, "values": {"band_gap_in_LAK_in_eV": 4.43, "excess_of_the_least_direct_gap_over_the_band_gap_in_LAK_in_eV": 0.02}, "notes_on_the_results": {"notes": ["Band gap in LAK, by VASP, on the structure that r²SCAN gave: 4.43 eV, indirect, from a point near k = (0.03, 0.09, 0.12) to Γ. At their nearest, the two edges' k-points lie 0.15 Å⁻¹ apart. The least direct gap is 4.45 eV, at Γ. Here k is in the reciprocal axes of the conventional cell.", "Band gap in r²SCAN itself, by our DFT code in the ground state: 4.29 eV, indirect, from a point near k = (0, 0.08, 0.12) to Γ."]}, "run_times": {"this_calculation": ["VASP, LAK ground state and band-edge search (20 atoms, 36 k-points): 7.1 min on 16 vCPUs (AMD EPYC)."]}}